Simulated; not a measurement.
{"formula": "Co3MnTe4", "space_group": "P-43m", "property": "Bader charges", "method": {"name": "r²SCAN, with Bader's analysis of the density", "program": "our DFT code", "known_error": "In our tests on over 100 crystals, our DFT code's and VASP's mean charges of an element differed by 0.01 e in the median, and by about 0.3 e at most, in perchlorates, where our DFT code's match a calculation with all the electrons."}, "notes": ["A Bader charge is not an oxidation state: in a salt it's usually smaller, and in an alloy it also counts how the atoms share the space.", "Our own script averages the atoms' charges, and gives any maximum of the density on a bond between two like atoms of a non-metal or metalloid to those atoms.", "Electrons between the atoms, as in an electride, count as an atom's unless the density has a maximum there.", "The values leave out spin–orbit coupling.", "The remaining notes are on the crystal's structure and ground state.", "r²SCAN can give a metal moments that are too large, or that the real one lacks, and can choose the wrong order.", "r²SCAN puts the magnetic metals Cr, Fe and Co too low in energy beside many of their compounds, so this crystal's energy above the hull may be too high."], "caution": "The crystal's structure or ground state is in some doubt; see the notes after the results.", "structure": {"cell": {"a": 5.941}, "sites": [["Co", "3c", 0, 0.5, 0.5], ["Mn", "1b", 0.5, 0.5, 0.5], ["Te", "4e", 0.2405, 0.2405, 0.2405]], "relaxed_in": "r²SCAN", "starting_structure": "a guess, made by putting other elements into a known structure and scaling its cell"}, "values": {"mean_charges_e": {"Co": 0.47, "Mn": 0.83, "Te": -0.56}, "mean_basin_volumes_Å3": {"Co": 15.7, "Mn": 13.7, "Te": 37.2}}, "ground_state": {"method": "r²SCAN", "program": "our DFT code", "energy_above_hull_meV_per_atom": 120, "magnetic_order": "antiferromagnetic"}, "notes_on_the_results": {"notes": ["The remaining notes are on the crystal's structure and ground state.", "Started from a learned potential's guess instead, DFT relaxes the crystal into another form, with space group Cm and 25.76 Å³ per atom, which is 6 meV per atom lower, and which the energy above the hull doesn't count.", "In its magnetic order, a distortion strains the crystal by up to 2.2% and shifts atoms by up to 0.08 Å, which is averaged out in the structure that is given.", "The ground state's bands, in r²SCAN, touch or overlap only slightly, and that functional can close a real gap."]}, "run_times": {"this_property": ["Our DFT code, r²SCAN single point with Bader charges (16 atoms, 216 k-points, spin-polarised): 2.0 min on 16 vCPUs (AMD EPYC)."]}}